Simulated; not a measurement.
{"formula": "Fe4Zn5", "space_group": "I4/mmm", "property": "optical response and colour of a metal", "method": {"name": "r²SCAN", "program": "dft", "known_error": "In our tests on 21 metals, its reflectance near 633 nm missed the measured one by 4 percentage points in the median, but by 19 to 28 in copper, TiN and AuAl₂, and in an earlier test by 38 in VN."}, "notes": ["The spectrum is that of independent particles, without local fields or spin–orbit coupling. The free electrons' damping isn't calculated, but taken as 0.1 eV. The transitions between bands are smeared by 0.1 eV, and their lifetimes, which would smooth peaks and dips, are left out.", "A reflectance is a flat surface's at normal incidence, and the colour is that of its mirror reflection in daylight. They and ε are means over polarisations. The film is free-standing and has that mean ε, and the sunlight is AM1.5G. The sphere is far smaller than the wavelength, and a value for a range is a mean over photon energy.", "These are the figures of the magnetic order that is given, and can change much with that order. The plasma energy and colour can be far off if the moments are false.", "The lowest plasmon is taken as the first energy at which ε₁ rises through zero with an ε₂ under 2, or under 5 if that zero is sharp. The strongest peak of energy loss can lie far higher. Over 8 eV ε₁ often grazes zero, so the plasmon can be many eV wide, and another zero could have counted. Its energy hasn't been tested against measurement.", "The remaining notes are on the crystal's structure and ground state.", "r²SCAN puts the magnetic metals Cr, Fe and Co too low in energy beside many of their compounds, so one that has been made can seem unstable, most of all where that element is among its competing phases.", "r²SCAN can give a metal moments that are too large, or that the real one lacks, and can choose the wrong order."], "values": {"unscreened_plasma_energy_of_free_electrons_eV": 6.54, "least_unscreened_plasma_energy_over_polarisations_eV": 6.32, "polarisation_of_plasmon_and_onset": "none, as they are those of the mean ε", "lowest_plasmon_eV": 14.29, "interband_onset_eV": null, "reflectance_percent": {"450 nm": 50, "550 nm": 57, "633 nm": 57, "650 nm": 58}, "permittivity_at_633_nm": {"ε1": -4.7, "ε2": 16}, "interband_ε2": {"0.5 eV": 51, "0.75 eV": 35, "1 eV": 24, "1.25 eV": 19, "1.5 eV": 17, "2 eV": 15, "3 eV": 12, "5 eV": 9.6}, "plasmonic_quality_−ε1/ε2_at_633_nm": 0.3, "colour_CIELAB": {"L*": 79, "a*": 0, "b*": 6, "C*": 6}, "sunlight_absorbed_by_an_opaque_piece_percent": 35, "daylight_through_a_10_nm_film_percent": 28, "width_of_hyperbolic_range_eV": 0.0, "absorption_of_a_small_sphere_in_water_um2_per_um3": {"400 to 700 nm": 19, "700 to 1350 nm": 5.3}, "mean_interband_ε2_from_800_to_2500_nm": 27}, "structure": {"cell": {"a": 8.429, "c": 3.249}, "sites": [["Fe", "8i", 0.3411, 0, 0], ["Zn", "2a", 0, 0, 0], ["Zn", "8h", 0.3314, 0.3314, 0]], "relaxed_in": "r²SCAN", "starting_structure": "a calculated one from the Open Quantum Materials Database"}, "ground_state": {"method": "r²SCAN", "program": "dft", "energy_above_hull_meV_per_atom": 13, "magnetic_order": "ferromagnetic"}, "notes_on_the_results": {"notes": ["The free electrons' plasma energy is 6.54 eV (6.3 across c and 7.0 along c). With the transitions between bands, the lowest plasmon lies at 14.29 eV, where the mean ε₁ rises through zero and ε₂, with the free electrons' part, is 0.95.", "The mean ε₂ of the transitions between bands is already over 1 at 0.3 eV, the lowest energy that is looked at, so no onset is given. A clear window, in which it stays under 1 just above the plasmon, is looked for only where the plasmon lies under 5 eV.", "At 633 nm, depending on the polarisation, it reflects 55% across c and 61% along c, a contrast of 6 points.", "The absorption of a small sphere of it in water has no strong, clear peak between 0.5 and 5 eV, but rises to 50 μm² per μm³ by 5 eV. The sphere's plasmon needs ε₁ near −3.5 and a small ε₂.", "From 4.90 eV to 5.29 eV, ε₁ is negative for one polarisation and positive for another. But to count as hyperbolic it has to be larger in size than ε₂ in both, and no such range is 0.05 eV wide. Within that stretch it comes nearest at 5.20 eV, where ε is 0.48 + 10i across c and −3.7 + 10i along c."]}, "run_times": {"this_property": ["r²SCAN single point with independent-particle optics (9 atoms, 1,080 k-points, 127 bands, k·p interpolation between the k-points, spin-polarised): 82 s on 16 vCPUs (AMD EPYC)."]}}